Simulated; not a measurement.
{"formula": "ZrZn", "space_group": "Pm-3m", "property": "phonon-limited electrical resistivity", "method": {"name": "Harmonic phonons and their coupling to the electrons by linear response in r²SCAN, without spin–orbit coupling, and then the Boltzmann equation, whose result our own script scales to the converged plasma energy", "program": "dft", "known_error": "In our tests it gave 0.35 to 1.6 times the measured resistivities of 37 compounds, and typically 0.85 times."}, "notes": ["The mesh of phonons stands for a supercell 14 Å wide. The electrons' smearing of 0.4 eV, with which the phonons were calculated, can hide a weak charge-density wave. For the sums over the Fermi surface, the phonons and their coupling were interpolated onto a much denser mesh.", "The wire is a square one along an edge of the cubic cell, whose walls scatter every electron diffusely. Wires in other directions may differ: in our two tests on cubic metals, they gave up to 7% more in NiAl, and about twice as much in ReO₃.", "In our tests on 20 superconductors, λ in r²SCAN was typically 1.5 times the value inferred from experiment."], "caution": "Some of these results are doubtful; see the notes after them.", "values": {"resistivity_300K_microohm_cm": 28, "resistivity_rise_300K_percent_per_K": 0.35, "resistivity_77K_microohm_cm": 5.1, "resistivity_of_8nm_wire_along_best_of_three_axes_300K_microohm_cm": 93, "current_weighted_mean_free_path_300K_nm": 20, "drude_lifetime_300K_fs": 49, "electronic_thermal_conductivity_by_wiedemann_franz_300K_W_per_m_K": 26, "plasma_energy_eV": 1.9, "root_mean_square_fermi_speed_1e6_m_per_s": 0.42, "states_of_both_spins_at_fermi_level_per_eV_per_atom": 0.14, "electron_phonon_coupling_lambda": 0.08, "transport_electron_phonon_coupling": 0.09, "phonon_energy_below_which_half_of_the_transport_coupling_lies_meV": 13, "phonon_energy_below_which_half_of_the_resistivity_at_77K_lies_meV": 12}, "structure": {"cell": {"a": 3.323}, "sites": [["Zr", "1a", 0, 0, 0], ["Zn", "1b", 0.5, 0.5, 0.5]], "relaxed_in": "r²SCAN", "starting_structure": "a measured one from the Crystallography Open Database"}, "ground_state": {"method": "r²SCAN", "program": "dft", "energy_above_hull_meV_per_atom": 0, "magnetic_order": "none"}, "notes_on_the_results": {"notes": ["The density of states is averaged over much less than 0.1 eV, and a mean over that range differs from it.", "In μΩ cm, the resistivity is 1207 times the transport coupling, λ_tr, over the square of the plasma energy in eV, times 0.97 for how fully 300 K excites the phonons, and times 0.94 for the rest: the current favours the states that scatter least, and the bands change within kT of the Fermi level. The rise with temperature and the value at 77 K are by Ziman's formula, which at 77 K lay 10 to 80% above the full Boltzmann equation in our tests.", "The mean free path isn't scaled to the converged plasma energy, and its convergence with the mesh for the Fermi surface wasn't checked. With an eighth of the points on the mesh for the Fermi surface, the resistivity comes out within 1%, and the wire's differs by under 1%. The full mesh's density of states is within 3% of the converged one. The phonons' own mesh wasn't refined. At q = (0.5, 0, 0) and q = (0.5, 0.5, 0) in the reciprocal axes of the cell that is given, where a distortion would double the primitive cell, the phonons are merely interpolated, so an instability there could be missed."]}, "run_times": {"this_property": ["r²SCAN single point (2 atoms, 256 k-points): 5 s on 4 vCPUs (AMD EPYC).", "r²SCAN relaxation, 2 runs (2 atoms, 2 steps): 6 s (2,916 k-points) and 10 s (5,488 k-points) on 4 vCPUs (AMD EPYC).", "r²SCAN DFPT electron–phonon coupling with its ground state, Boltzmann resistivity and Eliashberg equations (2 atoms, 1,458 k-points, 54-point q-mesh, 35,152-point fine k- and q-mesh): 10 min on 16 vCPUs (AMD EPYC).", "Together these used 2.8 vCPU-hours."]}}